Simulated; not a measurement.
{"formula": "Sb2Te2Se", "space_group": "R-3m", "property": "sound speeds, the Debye temperature, and rough estimates of the thermal conductivity", "method": {"name": "Christoffel's equation for sound, starting from the crystal as relaxed in AM05", "program": "VASP 6.6.1", "run_in": "AM05", "by_quantity": ["Debye temperature, longitudinal speed of sound, transverse speed of sound: AM05, from the elastic constants"], "in_general": "The elastic constants, from strained cells in the ground state's own method, give the speeds and the Debye temperature. Cahill's model gives the conductivity of a glass, and Slack's formula a rough one for the crystal, with no scattering calculated and the anharmonicity guessed from Poisson's ratio. In our test on 51 measured crystals, with r²SCAN's elastic constants, Slack's was typically off by a factor of 2.6, either way. The ground state's own program gives the stresses. Our own scripts fit the elastic constants to them, and apply the published formulas.", "caveats": ["AM05 has no long-range dispersion forces, so any speed that rests on contacts between neutral layers, chains or molecules is unsure."]}, "notes": ["AM05 has no long-range dispersion forces, so any speed that rests on contacts between neutral layers, chains or molecules is unsure."], "caution": "Some of these results are doubtful; see the notes after them.", "structure": {"cell": {"a": 4.186, "c": 30.193}, "sites": [["Sb", "6c", 0, 0, 0.3918], ["Te", "6c", 0, 0, 0.2175], ["Se", "3a", 0, 0, 0]], "relaxed_in": "AM05", "starting_structure": "a measured one from the Crystallography Open Database"}, "values": {"longitudinal_sound_speed_of_a_polycrystal_in_km/s": 2.66, "shear_sound_speed_of_a_polycrystal_in_km/s": 1.62, "Debye_mean_of_the_sound_speeds_in_km/s": 1.68, "highest_sound_speed_in_any_direction_in_km/s": 3.48, "lowest_sound_speed_in_any_direction_in_km/s": 1.26, "acoustic_impedance_of_a_polycrystal_in_MRayl": 16.7, "Debye_temperature_from_the_elastic_constants_in_K": 160, "least_lattice_thermal_conductivity_at_300_K_by_Cahill's_model_in_W/(m_K)": 0.33, "lattice_thermal_conductivity_at_300_K_by_Slack's_formula_in_W/(m_K)": null}, "notes_on_the_results": {"notes": ["Sound, from the elastic constants by VASP's AM05: in a polycrystal 2.66 km/s lengthwise and 1.62 in shear, from a bulk modulus of 22.6 GPa, a shear modulus of 16.5 GPa and a density of 6.28 g/cm³. Its acoustic impedance is 16.7 MRayl.", "The three waves' speeds in km/s are 3.43, 2.22 and 1.29 along a; 1.75, 1.44 and 1.44 along c. Over all directions they range from 1.26 to 3.48.", "Debye temperature: 160 K, from a mean speed of 1.68 km/s, which is over the single crystal's directions and weights the slowest waves most.", "Cahill's model gives 0.33 W/(m K) at 300 K for the conductivity that its lattice would have as a glass, which is roughly the least that it could have.", "In AM05 it is a metal, whose electrons carry and scatter heat, so Slack's estimate is left out.", "A strain moves atoms by up to 0.12 Å, so a constant may depend on the strain's size."]}, "run_times": {"this_calculation": ["The learned potential PET-OMat, finite-difference Hessian to precondition DFT's relaxation, 5 runs (5 atoms): 10 to 12 s each on 4 vCPUs (AMD EPYC), summing to 57 s.", "VASP, AM05 relaxation in a fixed cell for the elastic constants, 5 runs (5 atoms, 16×16×16 k-mesh): from 4.9 min (2 steps) to 54 min (4 steps) on 16 vCPUs, summing to 3.0 h.", "VASP, AM05 single point for the elastic constants (5 atoms, 16×16×16 k-mesh): 3.0 min on 16 vCPUs (Intel Xeon).", "Together these used 48 vCPU-hours."]}}